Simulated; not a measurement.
{"formula": "LiCl", "space_group": "Fm-3m", "property": "the formation energy and the cohesive energy", "method": {"name": "the RPA on formation and cohesion, starting from the crystal as relaxed in r²SCAN", "program": "VASP 6.6.1", "as_run": ["VASP calculated the energy by the RPA, with exact exchange, on r²SCAN's orbitals, for the structure that r²SCAN relaxed, and moved no atom."], "by_quantity": ["formation energy, cohesive energy: RPA"], "in_general": "Exact exchange plus correlation in the random-phase approximation (RPA), on r²SCAN's orbitals, for the relaxed crystal, its elements and most free atoms, without vibrations. It takes metals and magnets. In our tests it missed 41 measured formation enthalpies by 0.05 eV per atom on average, and r²SCAN by 0.07. Twelve light insulators' cohesive energies were 0.1 to 0.4 eV per atom below the measurements in Goldzak et al. (2022). VASP gives the exchange and correlation energies. In a second check, our DFT code repeats them for the crystal and most elements, but no free atom. Our own scripts combine and extrapolate runs with several cutoffs, k-meshes, boxes and frozen cores.", "caveats": ["The error is judged from the changes with the k-mesh and from tests against a second program. The cohesive energy's error also has an allowance for the free atoms, which is largest, and partly a guess, for an open d shell. Both errors leave out the RPA's own error.", "The RPA's orbitals, r²SCAN's and not PBEsol's, were chosen here partly because they matched measured energies and volumes slightly better, in tests that may have included this crystal."]}, "notes": ["VASP calculated the energy by the RPA, with exact exchange, on r²SCAN's orbitals, for the structure that r²SCAN relaxed, and moved no atom.", "The error is judged from the changes with the k-mesh and from tests against a second program. The cohesive energy's error also has an allowance for the free atoms, which is largest, and partly a guess, for an open d shell. Both errors leave out the RPA's own error. Between two forms of one formula the elements cancel, which usually leaves an error of 0.01 to 0.025 eV per atom. The calculations went as far as 125 k-points for LiCl."], "structure": {"cell": {"a": 5.113}, "sites": [["Li", "4a", 0, 0, 0], ["Cl", "4b", 0.5, 0.5, 0.5]], "relaxed_in": "r²SCAN", "starting_structure": "a measured one from the Crystallography Open Database"}, "values": {"formation_energy_by_the_RPA_in_eV_per_atom": -2.1, "cohesive_energy_by_the_RPA_in_eV_per_atom": 3.39}, "notes_on_the_results": {"notes": ["Formation energy by the RPA: −2.10 ± 0.03 eV per atom, from bcc Li (space group Im-3m) and Cl₂ molecules, whose energies were found beforehand. Solid Li is as r²SCAN+rVV10 relaxed it.", "r²SCAN itself gives a formation energy of −2.071 eV per atom.", "Cohesive energy by the RPA: 3.39 ± 0.05 eV per atom, from free atoms, without zero-point motion. For comparison, it gives 1.43 for bcc Li and 1.16 for Cl₂ molecules, in eV per atom.", "r²SCAN itself gives a cohesive energy of 3.51 eV per atom. On the same structure as the RPA, exact exchange alone gives 2.7 eV per atom."], "on_the_method": {"uncertainty_of_the_calculation": {"formation energy": "0.03 eV per atom", "cohesive energy": "0.05 eV per atom"}}}, "run_times": {"this_calculation": ["Choice of k-meshes: 2 s on 4 vCPUs (AMD EPYC).", "VASP, r²SCAN ground state, 4 runs (2 atoms): from 8 s (3×3×3 k-mesh) to 12 s (864 k-points) on 16 vCPUs, summing to 37 s.", "VASP, RPA@r²SCAN total energy with its ground state (2 atoms, 4×4×4 k-mesh, 540 eV cutoff, all bands, 360 eV response cutoff): 1.9 min on 16 vCPUs (Intel Xeon).", "VASP, RPA@r²SCAN total energy at reduced cutoffs with its ground state, 2 runs (2 atoms, 400 eV cutoff, bands to 220 eV, 150 eV response cutoff): 13 s (4×4×4 k-mesh) and 28 s (5×5×5 k-mesh) on 16 vCPUs.", "Together these used 51 vCPU-minutes."]}}